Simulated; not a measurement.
{"material": "amorphous SiO₂/largely crystalline HfO₂ with an oxide layer of 50% Cs and 50% Sc", "family": "dipole layers between amorphous silica and largely crystalline hafnia", "design": {"dopant": "Cs", "codopant": "Sc", "share": 50}, "added_cations_1e14_per_cm2": {"Cs": 3.63, "Sc": 3.63}, "method": "Learned potentials made this structure. NEP89 quenched the two films, and PET-MAD relaxed them, and then, with every mass set to 25 u, melted the middle of the stack at 5000 K, held it at 3200 K for 4.5 ps, cooled it to 1400 K in 9 ps and then to 100 K, and relaxed it. r²SCAN at 500 eV (PAW, Γ point, dipole correction) then relaxed it for up to 12 steps, towards 0.12 eV/Å. Atoms tagged 0 stayed where the potentials put them, and those tagged 2 moved as one body. The undoped stacks' and crystalline oxides' values were calculated beforehand in the DFT code, with the same PAW files. A threshold shift is the vacuum step of a blank, which is the same stack with a layer of HfO₂, less this stack's.", "check_against_measurements": "This method missed its check: for six elements, differences between mean shifts were 0.32 V off, where 0.25 was allowed and predicting no change gives 0.44. That supports a large change's direction, and not its size. The other quantities are unchecked. No measured shift was compared for Cs. Measured with Sc alone, in other stacks: −0.05 V for a whole film of its oxide, with fixed charge taken out (Adachi et al., ECS Transactions 11(4), 157, 2007).", "limits": "There is no silicon channel, gate metal or fixed charge, and the layer was put at the interface by hand. The potentials have no explicit long-range electrostatics. PET-MAD's energies favour large dipoles more than r²SCAN's do, so it probably exaggerates differences between layers. The slab's free faces can set its gap. The melt's height is fixed by an assumed volume for each oxide, which the added thickness mostly repeats.", "note": "This is one small glass. Its step scatters from glass to glass by 0.6 to 1.2 V, depending on the layer, so only the mean of many is a prediction. A state's shares are as the DFT code divides it among the atoms, and another division would give other shares.", "zero_of_the_shifts": "The blank only adds HfO₂ to HfO₂, which should shift nothing, yet its vacuum step lies 0.26 ± 0.05 V from that of the stack with no layer, for an unknown cause. So the zero of these shifts is unsure by about that much, and those from the blank were mostly more negative than the measured ones.", "threshold_shift_of_all_cells_V": {"mean": -1.004, "standard_error": 0.094, "cells": 127, "mean_from_the_stack_with_no_layer": -0.738}, "r2SCAN": {"vacuum_step_hafnia_less_silica_eV": 1.131, "slab_gap_eV": 3.12, "highest_filled_state_shares": {"O": 0.95, "Si": 0.0, "Hf": 0.05, "Sc": 0.0, "Cs": 0.0}, "lowest_empty_state_shares": {"O": 0.67, "Si": 0.27, "Hf": 0.0, "Sc": 0.01, "Cs": 0.05}, "threshold_shift_V": -2.96, "largest_force_left_eV_per_angstrom": 0.08, "dopants": {"Cs": {"effective_coordination_number": 5.65, "oxygen_bond_angstrom": 3.039, "share_of_its_oxygens_on_Si": 0.73, "share_of_its_oxygens_on_Hf": 0.27}, "Sc": {"effective_coordination_number": 4.53, "oxygen_bond_angstrom": 2.037, "share_of_its_oxygens_on_Si": 0.4, "share_of_its_oxygens_on_Hf": 0.67}}, "Si_O_Si_bridges": 45, "oxygens_on_one_Si": 6, "O_O_bonds": 0}, "structure_from_the_learned_potentials": {"cell_angstrom": [10.5, 10.5, 29.0], "elements": "O O Si O O Si O O O O Si Si O Si O O Si Si Si O Si O O O Si Si O O O O Si Si O O O O Si O O O O O Si O Si Si O Si O O O O Si O O O O O O O O Si O Si Si Si O O Si O O O O O Hf O O O O O O Hf Hf Hf Hf O Hf Hf O O O O O O O Hf O Hf O O O O O O Hf O Hf Hf O O Hf O Hf O O O O O Hf Hf Hf O O Hf O O O Hf O O O Hf Hf O O Hf O O O O Hf Hf O O Sc Sc Cs O O Sc Sc O O O O O Cs Cs O Cs", "tags": "1001110011011110011100101001010001101000000101000011000101100111111101012112212121111221111122222121122112221122212211111111222211122122121122221111111111111111", "positions_angstrom": [[9.981, 3.616, 11.683], [4.109, 6.675, 7.221], [1.584, 4.051, 7.744], [9.266, 9.325, 11.886], [6.41, 5.803, 11.393], [2.4, 5.318, 10.353], [2.352, 7.379, 5.468], [8.678, 5.124, 7.361], [3.353, 1.605, 10.049], [8.797, 3.268, 9.446], [1.629, 8.667, 6.188], [0.148, 5.007, 12.411], [1.078, 8.403, 12.721], [1.699, 8.29, 9.385], [6.064, 8.339, 12.111], [1.655, 8.47, 7.814], [7.398, 9.168, 8.277], [2.491, 8.854, 13.414], [8.9, 0.016, 10.811], [2.93, 4.859, 14.786], [3.836, 0.393, 6.046], [2.869, 3.189, 7.276], [2.294, 10.163, 14.303], [0.127, 3.354, 7.58], [3.811, 6.174, 14.602], [7.943, 5.652, 5.997], [7.91, 9.407, 5.177], [0.266, 8.354, 10.15], [6.96, 10.434, 7.357], [2.233, 6.826, 9.82], [5.672, 6.67, 7.641], [6.789, 10.482, 5.736], [5.194, 10.15, 5.496], [2.598, 9.573, 9.729], [3.59, 8.96, 12.216], [5.534, 3.272, 6.402], [10.374, 8.074, 11.711], [0.074, 8.82, 5.7], [6.182, 8.06, 8.336], [6.534, 6.389, 6.309], [7.602, 4.289, 5.125], [2.514, 9.981, 5.794], [3.943, 3.288, 6.046], [4.991, 9.992, 10.106], [9.007, 8.393, 5.903], [4.8, 8.733, 11.135], [3.984, 0.674, 7.651], [2.973, 6.073, 6.215], [8.116, 2.613, 7.028], [3.692, 1.853, 5.292], [1.675, 5.103, 11.786], [1.675, 4.307, 9.34], [9.042, 3.619, 7.876], [3.614, 4.779, 5.392], [7.008, 1.477, 5.092], [4.684, 7.36, 10.237], [8.846, 6.849, 5.35], [2.832, 7.563, 14.452], [10.164, 1.033, 10.318], [8.65, 8.45, 7.501], [5.913, 5.393, 8.609], [3.657, 0.27, 9.319], [8.181, 1.432, 11.43], [9.363, 2.449, 10.745], [6.163, 6.809, 12.743], [5.302, 5.858, 10.187], [9.959, 6.488, 11.963], [3.996, 4.912, 10.445], [7.038, 2.917, 5.862], [7.967, 9.818, 9.667], [1.665, 5.462, 6.966], [7.12, 6.839, 14.021], [0.534, 6.0, 23.902], [6.991, 6.921, 17.689], [2.695, 4.28, 19.757], [8.174, 7.741, 21.893], [5.454, 0.745, 22.088], [9.361, 2.518, 20.15], [8.219, 2.489, 23.848], [4.076, 9.625, 20.135], [0.529, 2.5, 23.907], [5.071, 9.742, 17.997], [2.881, 7.81, 19.804], [0.195, 6.006, 18.492], [5.403, 5.882, 18.572], [0.527, 9.502, 23.908], [6.927, 4.24, 23.475], [7.945, 7.663, 19.648], [9.236, 9.496, 20.235], [3.958, 1.07, 18.155], [3.208, 9.469, 16.893], [6.628, 4.121, 18.178], [8.175, 4.238, 21.89], [8.219, 9.486, 23.854], [5.454, 4.245, 22.085], [1.676, 7.751, 23.479], [0.204, 0.748, 22.091], [2.708, 0.761, 19.806], [2.924, 7.756, 21.892], [4.126, 4.239, 18.308], [1.329, 0.719, 18.261], [8.174, 0.737, 21.895], [5.454, 7.748, 22.087], [6.834, 2.456, 20.125], [5.385, 2.548, 18.724], [0.202, 7.75, 22.092], [4.339, 2.496, 22.374], [6.925, 7.741, 23.478], [6.02, 9.317, 16.297], [4.69, 6.252, 13.224], [1.674, 0.75, 23.482], [8.224, 5.985, 23.848], [9.59, 2.495, 22.376], [4.078, 2.5, 20.294], [5.778, 2.494, 23.902], [2.97, 9.502, 23.852], [6.476, 0.942, 18.104], [9.4, 4.244, 18.168], [8.04, 4.194, 19.742], [0.103, 9.508, 18.639], [0.189, 2.521, 18.416], [1.561, 2.543, 19.94], [1.486, 7.789, 18.309], [7.875, 0.662, 19.664], [2.925, 4.248, 21.889], [2.975, 6.0, 23.843], [2.972, 2.503, 23.851], [9.592, 5.994, 22.376], [4.429, 7.707, 18.43], [6.783, 5.962, 20.043], [4.09, 5.975, 20.252], [9.588, 9.497, 22.38], [6.923, 0.74, 23.479], [6.792, 9.314, 19.387], [5.781, 5.994, 23.899], [4.342, 5.997, 22.37], [9.338, 5.934, 20.179], [0.204, 4.245, 22.091], [1.599, 6.005, 19.972], [1.546, 9.514, 20.09], [1.679, 4.248, 23.477], [4.337, 9.498, 22.378], [5.777, 9.493, 23.906], [2.925, 0.754, 21.896], [6.412, 7.503, 15.909], [1.829, 8.018, 16.376], [8.032, 4.313, 15.549], [0.84, 2.399, 16.279], [0.691, 6.2, 16.438], [1.252, 4.405, 15.751], [1.948, 0.448, 16.308], [4.763, 6.382, 15.897], [9.461, 7.768, 18.312], [1.405, 4.267, 18.078], [0.523, 9.505, 16.477], [0.144, 4.672, 13.96], [2.63, 2.208, 12.639], [5.933, 2.473, 9.522], [9.316, 0.722, 18.241], [8.538, 0.053, 15.283]]}, "structure_after_r2SCAN": {"cell_angstrom": [10.5, 10.5, 29.0], "elements": "O O Si O O Si O O O O Si Si O Si O O Si Si Si O Si O O O Si Si O O O O Si Si O O O O Si O O O O O Si O Si Si O Si O O O O Si O O O O O O O O Si O Si Si Si O O Si O O O O O Hf O O O O O O Hf Hf Hf Hf O Hf Hf O O O O O O O Hf O Hf O O O O O O Hf O Hf Hf O O Hf O Hf O O O O O Hf Hf Hf O O Hf O O O Hf O O O Hf Hf O O Hf O O O O Hf Hf O O Sc Sc Cs O O Sc Sc O O O O O Cs Cs O Cs", "tags": "1001110011011110011100101001010001101000000101000011000101100111111101012112212121111221111122222121122112221122212211111111222211122122121122221111111111111111", "positions_angstrom": [[9.992, 3.639, 11.598], [4.109, 6.675, 7.221], [1.584, 4.051, 7.744], [9.312, 9.358, 11.861], [6.483, 5.803, 11.265], [2.399, 5.354, 10.337], [2.352, 7.379, 5.468], [8.678, 5.124, 7.361], [3.374, 1.624, 10.039], [8.766, 3.273, 9.427], [1.629, 8.667, 6.188], [0.112, 5.062, 12.31], [1.19, 8.341, 12.505], [1.688, 8.325, 9.383], [6.201, 8.38, 11.883], [1.655, 8.47, 7.814], [7.398, 9.168, 8.277], [2.559, 8.915, 13.211], [8.921, 0.026, 10.782], [2.991, 4.992, 14.548], [3.836, 0.393, 6.046], [2.869, 3.189, 7.276], [2.258, 10.251, 14.006], [0.127, 3.354, 7.58], [3.91, 6.286, 14.428], [7.943, 5.652, 5.997], [7.91, 9.407, 5.177], [0.216, 8.397, 10.048], [6.96, 10.434, 7.357], [2.222, 6.863, 9.814], [5.672, 6.67, 7.641], [6.789, 10.482, 5.736], [5.194, 10.15, 5.496], [2.572, 9.621, 9.703], [3.702, 9.03, 12.071], [5.534, 3.272, 6.402], [10.379, 8.09, 11.621], [0.074, 8.82, 5.7], [6.182, 8.06, 8.336], [6.534, 6.389, 6.309], [7.602, 4.289, 5.125], [2.514, 9.981, 5.794], [3.943, 3.288, 6.046], [5.019, 9.999, 9.959], [9.007, 8.393, 5.903], [4.878, 8.748, 11.003], [3.984, 0.674, 7.651], [2.973, 6.073, 6.215], [8.116, 2.613, 7.028], [3.692, 1.853, 5.292], [1.657, 5.141, 11.746], [1.689, 4.329, 9.324], [9.042, 3.619, 7.876], [3.614, 4.779, 5.392], [7.008, 1.477, 5.092], [4.678, 7.354, 10.157], [8.846, 6.849, 5.35], [2.96, 7.682, 14.27], [10.155, 1.049, 10.244], [8.65, 8.45, 7.501], [5.913, 5.393, 8.609], [3.653, 0.288, 9.302], [8.199, 1.438, 11.412], [9.368, 2.455, 10.71], [6.282, 6.868, 12.567], [5.299, 5.859, 10.155], [9.924, 6.518, 11.816], [3.987, 4.931, 10.43], [7.038, 2.917, 5.862], [7.974, 9.821, 9.656], [1.665, 5.462, 6.966], [7.286, 6.909, 13.784], [0.49, 6.22, 23.464], [7.009, 7.149, 17.358], [2.653, 4.497, 19.345], [8.13, 7.961, 21.455], [5.41, 0.966, 21.65], [9.305, 2.743, 19.727], [8.174, 2.709, 23.41], [4.042, 9.862, 19.67], [0.484, 2.72, 23.469], [5.005, 9.957, 17.579], [2.846, 8.029, 19.378], [0.136, 6.239, 18.108], [5.337, 6.088, 18.132], [0.483, 9.723, 23.471], [6.882, 4.461, 23.037], [7.886, 7.875, 19.24], [9.17, 9.725, 19.81], [3.873, 1.31, 17.672], [3.135, 9.654, 16.559], [6.571, 4.34, 17.737], [8.13, 4.458, 21.452], [8.174, 9.706, 23.416], [5.409, 4.466, 21.647], [1.632, 7.971, 23.042], [0.159, 0.968, 21.653], [2.668, 0.983, 19.39], [2.88, 7.977, 21.455], [4.056, 4.448, 17.862], [1.251, 0.935, 17.906], [8.13, 0.958, 21.457], [5.409, 7.969, 21.649], [6.775, 2.675, 19.673], [5.326, 2.766, 18.277], [0.157, 7.97, 21.655], [4.294, 2.716, 21.936], [6.88, 7.961, 23.04], [5.963, 9.486, 15.873], [4.795, 6.366, 13.044], [1.63, 0.971, 23.045], [8.179, 6.205, 23.41], [9.545, 2.715, 21.939], [4.035, 2.709, 19.845], [5.733, 2.714, 23.464], [2.925, 9.722, 23.415], [6.411, 1.154, 17.648], [9.348, 4.458, 17.74], [7.971, 4.424, 19.313], [0.052, 9.72, 18.27], [0.122, 2.724, 18.067], [1.512, 2.765, 19.549], [1.418, 8.012, 17.93], [7.805, 0.875, 19.246], [2.881, 4.469, 21.451], [2.93, 6.221, 23.405], [2.928, 2.724, 23.413], [9.547, 6.215, 21.938], [4.397, 7.918, 18.01], [6.718, 6.162, 19.628], [4.039, 6.18, 19.802], [9.543, 9.718, 21.942], [6.879, 0.961, 23.042], [6.739, 9.542, 18.956], [5.737, 6.214, 23.461], [4.297, 6.218, 21.933], [9.278, 6.153, 19.743], [0.159, 4.466, 21.653], [1.55, 6.218, 19.561], [1.513, 9.727, 19.694], [1.635, 4.468, 23.04], [4.293, 9.718, 21.94], [5.732, 9.714, 23.468], [2.88, 0.975, 21.458], [6.517, 7.698, 15.598], [1.718, 8.24, 16.011], [7.93, 4.344, 15.209], [0.848, 2.569, 15.906], [0.684, 6.424, 16.063], [1.275, 4.576, 15.538], [1.919, 0.67, 16.012], [4.92, 6.447, 15.677], [9.416, 7.991, 17.904], [1.342, 4.474, 17.691], [0.446, 9.748, 16.115], [0.056, 4.759, 13.843], [2.67, 2.349, 12.633], [5.921, 2.498, 9.567], [9.25, 0.955, 17.834], [8.44, 0.436, 15.1]]}, "run_times": ["melt and quench of 2 cells with the learned potential PET-MAD, 64 runs (160 atoms): 2,066 to 4,854 s each on 4 vCPUs (AMD EPYC, Intel Xeon).", "r²SCAN relaxation, 127 runs (160 atoms): 124 to 1,353 s each on 16 vCPUs (AMD EPYC, Intel Xeon).", "HSE06 single point, 4 runs (160 atoms): 469 to 1,361 s each on 16 vCPUs (AMD EPYC, Intel Xeon)."]}